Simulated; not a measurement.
{"layers_of": "CH2CHCHCH2", "formula": "C4H6", "series": "Only the coverage changes.", "face": "Ir(100)", "about": "Part of a network of reactions for the thermal atomic layer deposition of Ir on itself. The slab was cut from the crystal at rev-vdW-DF2's lattice (a = 3.859 Å), and is 7.7 Å thick, with its lowest 60% of atoms held. In rev-vdW-DF2 its surface energy is 22% above that of the lowest face that was tried, (111). In rev-vdW-DF2's tests of this slab with Cl, CO and an adatom, a finer k-mesh than the energies' moved an energy of adsorption by up to 0.009 eV (0.5%), a wider cell (where the site was the same) by 0.02 eV (0.9%), and more held layers by 0.06 eV (3.3%), where the percentages are of those energies' mean size. This face is as it was cut. A real clean Ir(100) takes on a denser, nearly hexagonal top layer, which many adsorbates undo, and which wasn't calculated.", "method": "Plane-wave PAW DFT in our DFT code. rev-vdW-DF2 made the structures and vibrations, from starts that learned potentials proposed, and r²SCAN+rVV10, optB88-vdW and RPBE are single points on those structures. optB88-vdW is close kin to rev-vdW-DF2, so their agreement shows little. RPBE has no dispersion, so it binds large fragments too weakly, to the slab and to each other. A star marks what is adsorbed. Energies are electronic, with no zero-point energy unless they say so. PET-MAD ran with D3 dispersion. The slab is Ir80, with its lowest 48 atoms held, in a cell of 1.19 nm² by 25 Å, with a dipole correction. Its k-mesh is 2×2 shifted for structures and 3×3 shifted for energies, which are extrapolated from a Gaussian smearing of 0.2 eV. Each energy had a search for lower electronic states. rev-vdW-DF2's also tested for a magnet, and the other methods have spin only where it found one. Each layer is the lowest that was found with every copy whole and touching the slab, and with no atom of the slab over about 1.8 Å from its site. It has to repeat with the cell, so an order that doesn't fit is missed. Copies may not come within bonding distance, of about 1.25 single bonds, except by metal, Si or B atoms, or as bare P. Nothing here tests a layer against breaking up, or against a compound of the film.", "known_errors": ["Against 9 binding energies of H, O and small molecules on Ru, Rh and Ir, derived from measurements, the mean absolute error was 0.33 eV (29% of the mean size) in rev-vdW-DF2, 0.49 (43%) in r²SCAN+rVV10, 0.33 (29%) in optB88-vdW and 0.29 (25%) in RPBE. In rev-vdW-DF2, all of them were too strong. RPBE's error is mostly that of NH₃ and two alkanes, which it binds too weakly or not at all. In rev-vdW-DF2, 7 differences between them of over 0.2 eV (0.61 on average) were 25% off, and 100% had the right sign. So rev-vdW-DF2 missed our pass mark (0.2 eV and 25%, with differences under 50% off and 85% right in sign). Trends between faces are barely tested. No measured case had a halogen, a precursor or a large ligand, or was on Mo or a compound.", "Against the 7 densest layers seen in vacuum on Ru and Rh, the mean absolute error was 0.10 of a layer (17% of the mean size) in rev-vdW-DF2, 0.14 (23%) in r²SCAN+rVV10, 0.10 (17%) in optB88-vdW and 0.08 (14%) in RPBE. Ours end where one more molecule binds by under 30 kT, partly at assumed temperatures, and Cl's and Br's were 56% and 31% too dense in rev-vdW-DF2, though slow sticking may limit the measured ones. Against 2 measured falls of binding with coverage on Ru, the mean absolute error was 0.18 eV (41% of the mean size) in rev-vdW-DF2, 0.15 (34%) in r²SCAN+rVV10, 0.18 (40%) in optB88-vdW and 0.07 (16%) in RPBE. So rev-vdW-DF2 met our pass mark (20% in the layers, and 0.2 eV and 50% in the falls). No measured case was of a large ligand, or on Mo or a compound.", "For 42 random fragments and faces, a search twice as long from another seed differed by 0.010 eV a copy on average over 216 counts (4% of their mean change with coverage), and 0.24 at worst, where no atom of the slab had moved by over 0.8 Å. Where one had, it was 0.037 eV a copy on average over 69 counts (11% of their mean change with coverage), and 0.23 at worst.", "In 54 random cases with no spin in the narrower cells, VASP's r²SCAN+rVV10 gave the changes in a copy's mean energy with coverage within 0.011 eV of this program's on average (2.4% of their mean size), and 0.05 eV at worst."], "search": "At each count the learned potential PET-MAD began 64 to 96 relaxations, of ordered and random arrangements and of changes to the lowest. Another learned potential also ranked the lowest, with short anneals. DFT relaxed up to 5 of each count, and a lower one may exist.", "reaction": "CH2CHCHCH2(g) → CH2CHCHCH2*", "how_to_read": "A further copy's energy is the mean for those added since the row before. Structures have z from the clean slab's highest atom, and leave out H. Distances between copies leave out H.", "clean_face_in_rev-vdW-DF2": {"sides_Å": [[10.91, 0.0], [0.0, 10.91]], "repeats_of_its_smallest_cell": 16, "work_function_eV": 5.81, "highest_atoms_Å": "Ir 1.36 1.36 -1.82; Ir 1.36 4.09 -1.82; Ir 1.36 6.82 -1.82; Ir 1.36 9.55 -1.82; Ir 4.09 1.36 -1.82; Ir 4.09 4.09 -1.82; Ir 4.09 6.82 -1.82; Ir 4.09 9.55 -1.82; Ir 6.82 1.36 -1.82; Ir 6.82 4.09 -1.82; Ir 6.82 6.82 -1.82; Ir 6.82 9.55 -1.82; Ir 9.55 1.36 -1.82; Ir 9.55 4.09 -1.82; Ir 9.55 6.82 -1.82; Ir 9.55 9.55 -1.82; Ir 0.00 0.00 0.00; Ir 0.00 2.73 0.00; Ir 0.00 5.46 0.00; Ir 0.00 8.19 0.00; Ir 2.73 0.00 0.00; Ir 2.73 2.73 0.00; Ir 2.73 5.46 0.00; Ir 2.73 8.19 0.00; Ir 5.46 0.00 0.00; Ir 5.46 2.73 0.00; Ir 5.46 5.46 0.00; Ir 5.46 8.19 0.00; Ir 8.19 0.00 0.00; Ir 8.19 2.73 0.00; Ir 8.18 5.46 0.00; Ir 8.19 8.19 0.00"}, "layers": [{"copies": 1, "per_nm²": 0.8, "each_further_copy_eV": {"rev-vdW-DF2": -3.05, "r²SCAN+rVV10": -3.48, "optB88-vdW": -2.94, "RPBE": -1.73, "range": "1.75 eV, 63% of their mean size (0.54 eV without RPBE)", "signs": "agree"}, "in_rev-vdW-DF2": {"copies_by_their_bonds": {"C to 1 Ir (×4)": 1}, "bonds_to_the_slab_Å": {"C–Ir": "2.13 to 2.29"}, "mean_bader_charge_e": -0.1, "work_function_eV": 5.06, "largest_move_of_a_slab_atom_Å": 0.12, "structure_Å": "C 0.37 2.86 2.15; C 1.81 2.61 2.20; C 2.83 3.62 2.20; C 2.60 5.07 2.15"}}, {"copies": 2, "per_nm²": 1.7, "each_further_copy_eV": {"rev-vdW-DF2": -2.98, "r²SCAN+rVV10": -3.41, "optB88-vdW": -2.87, "RPBE": -1.64, "range": "1.77 eV, 65% of their mean size (0.54 eV without RPBE)", "signs": "agree"}, "mean_of_all_copies_eV": {"rev-vdW-DF2": -3.02, "r²SCAN+rVV10": -3.44, "optB88-vdW": -2.9, "RPBE": -1.69}, "in_rev-vdW-DF2": {"copies_by_their_bonds": {"C to 1 Ir (×4)": 2}, "bonds_to_the_slab_Å": {"C–Ir": "2.13 to 2.28"}, "to_the_nearest_other_copy_Å": "4.58", "mean_bader_charge_e": -0.16, "work_function_eV": 4.51, "largest_move_of_a_slab_atom_Å": 0.12, "structure_Å": "C 10.53 2.86 2.14; C 9.08 2.62 2.19; C 8.07 3.63 2.19; C 8.32 5.08 2.14; C 5.08 8.32 2.14; C 3.63 8.07 2.19; C 2.62 9.09 2.19; C 2.86 10.54 2.14"}}, {"copies": 3, "per_nm²": 2.5, "each_further_copy_eV": {"rev-vdW-DF2": -2.71, "r²SCAN+rVV10": -3.11, "optB88-vdW": -2.61, "RPBE": -1.01, "range": "2.10 eV, 89% of their mean size (0.50 eV without RPBE)", "signs": "agree"}, "mean_of_all_copies_eV": {"rev-vdW-DF2": -2.92, "r²SCAN+rVV10": -3.33, "optB88-vdW": -2.81, "RPBE": -1.46}, "in_rev-vdW-DF2": {"copies_by_their_bonds": {"C to 1 Ir (×4)": 3}, "bonds_to_the_slab_Å": {"C–Ir": "2.12 to 2.29"}, "to_the_nearest_other_copy_Å": "3.32", "mean_bader_charge_e": -0.22, "work_function_eV": 4.24, "largest_move_of_a_slab_atom_Å": 0.12, "structure_Å": "C 7.72 2.75 2.13; C 6.26 2.90 2.18; C 5.34 1.81 2.18; C 5.69 0.38 2.13; C 0.39 5.69 2.13; C 1.82 5.34 2.18; C 2.90 6.26 2.18; C 2.75 7.73 2.13; C 2.27 0.10 2.13; C 0.83 -0.18 2.18; C -0.18 0.83 2.18; C 0.10 2.28 2.13"}}, {"copies": 4, "per_nm²": 3.4, "each_further_copy_eV": {"rev-vdW-DF2": -2.65, "r²SCAN+rVV10": -3.06, "optB88-vdW": -2.54, "RPBE": -0.86, "range": "2.20 eV, 97% of their mean size (0.52 eV without RPBE)", "signs": "agree"}, "mean_of_all_copies_eV": {"rev-vdW-DF2": -2.85, "r²SCAN+rVV10": -3.26, "optB88-vdW": -2.74, "RPBE": -1.31}, "in_rev-vdW-DF2": {"copies_by_their_bonds": {"C to 1 Ir (×4)": 4}, "bonds_to_the_slab_Å": {"C–Ir": "2.12 to 2.24"}, "to_the_nearest_other_copy_Å": "3.31", "mean_bader_charge_e": -0.27, "work_function_eV": 4.03, "largest_move_of_a_slab_atom_Å": 0.12, "structure_Å": "C 7.72 2.64 2.12; C 6.28 2.92 2.17; C 5.26 1.92 2.17; C 5.54 0.47 2.12; C 0.47 5.55 2.12; C 1.91 5.26 2.17; C 2.92 6.27 2.17; C 2.65 7.71 2.12; C 2.25 0.08 2.12; C 0.81 -0.20 2.17; C -0.19 0.82 2.17; C 0.09 2.26 2.12; C 8.09 5.93 2.12; C 8.38 7.37 2.17; C 7.38 8.38 2.17; C 5.93 8.11 2.12"}}, {"copies": 5, "per_nm²": 4.2, "each_further_copy_eV": {"rev-vdW-DF2": 1.25, "r²SCAN+rVV10": 0.78, "optB88-vdW": 1.6, "RPBE": 3.74, "range": "2.96 eV, 161% of their mean size (0.82 eV without RPBE)", "signs": "agree"}, "mean_of_all_copies_eV": {"rev-vdW-DF2": -2.03, "r²SCAN+rVV10": -2.46, "optB88-vdW": -1.87, "RPBE": -0.3}, "in_rev-vdW-DF2": {"copies_by_their_bonds": {"C to 1 Ir (×4)": 3, "C to 1 Ir (×3); C to 2 Ir": 2}, "bonds_to_the_slab_Å": {"C–Ir": "2.11 to 2.47"}, "to_the_nearest_other_copy_Å": "2.90 to 2.99", "mean_bader_charge_e": -0.31, "work_function_eV": 3.97, "largest_move_of_a_slab_atom_Å": 0.2, "structure_Å": "C 0.33 8.16 2.16; C -0.07 9.54 2.10; C 0.72 10.72 2.11; C 2.19 10.65 2.11; C 2.75 6.12 2.04; C 3.40 7.45 1.95; C 4.89 7.50 1.94; C 5.65 6.24 2.01; C 5.91 3.13 2.27; C 4.56 3.45 2.05; C 3.49 2.53 2.16; C 2.14 2.90 2.24; C 8.91 2.64 2.03; C 10.20 3.34 1.99; C 10.20 4.83 1.98; C 8.86 5.47 2.04; C 7.90 8.73 2.09; C 7.94 10.20 2.08; C 6.79 11.04 2.06; C 5.41 10.72 2.19"}}], "denser_layers": "The search stopped once further copies bound over 3.5 eV more weakly than a lone one on PET-MAD. Beyond 4 in the cell further copies are unbound against CH2CHCHCH2(g) in every method, so those rows are forced packings. A real layer may saturate well before that.", "whether_the_methods_agree_on_further_copies": {"margin_eV": 0.05, "on_each_member's_sign": {"agree": 5, "disagree": 0}, "on_each_pair's_order": {"agree": 10, "disagree": 0}}, "run_times": ["a search for a fragment's layers with the learned potential PET-MAD (130 atoms): 1,080 s on 16 vCPUs (Intel Xeon).", "anneals by molecular dynamics, and relaxations with a learned potential, and not DFT, 5 runs (90 to 130 atoms): 119 to 137 s each on one shared H100.", "relaxations with a learned potential, and not DFT, 5 runs (90 to 130 atoms): 1 to 2 s each on one shared H100.", "rev-vdW-DF2 relaxation of a slab in our DFT code, 22 runs (80 to 130 atoms): 48 to 370 s each on 16 vCPUs (AMD EPYC, Intel Xeon).", "rev-vdW-DF2 single point on a slab in our DFT code, with a search for lower electronic states, 7 runs (80 to 130 atoms): 29 to 1,613 s each on 16 vCPUs (AMD EPYC, Intel Xeon).", "r²SCAN+rVV10 single point on a slab in our DFT code, with a search for lower electronic states, 6 runs (80 to 130 atoms): 193 to 815 s each on 16 vCPUs (AMD EPYC, Intel Xeon).", "optB88-vdW single point on a slab in our DFT code, with a search for lower electronic states, 6 runs (80 to 130 atoms): 49 to 236 s each on 16 vCPUs (AMD EPYC, Intel Xeon).", "RPBE single point on a slab in our DFT code, with a search for lower electronic states, 6 runs (80 to 130 atoms): 56 to 121 s each on 16 vCPUs (AMD EPYC, Intel Xeon)."]}